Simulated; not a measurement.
{"material": "amorphous As₄₃Sb₁₈Se₃₉", "nominal_atomic_percent": {"As": 43.0, "Sb": 18.0, "Se": 39.0}, "how_its_cells_were_made": "A learned potential (a NEP) cooled 6 melts of about 100 atoms (starting temperature 1200 K) at 0.7 K/ps, under 0.3 GPa, and another, PET-MAD, annealed them. VASP, in r²SCAN+rVV10 without spin, then relaxed each glass's atoms and volume at 0 K. The melts were cooled under a load, which was chosen to bring six trial glasses near their measured densities. So fast a quench leaves more disorder than a real glass has, and the composition may really crystallise or unmix.", "cell": "Number 6 of 6. One cell's values scatter about the glass's.", "atoms_in_the_cell": {"As": 44, "Sb": 18, "Se": 40}, "structure": {"method": "A learned potential's quench, last relaxed in r²SCAN+rVV10 by our DFT code.", "cubic_cell_side_angstrom": 14.28, "positions_angstrom": {"As": [[0.49, 10.64, 4.95], [13.31, 1.13, 2.39], [1.36, 5.18, 5.75], [6.23, 11.4, 9.27], [7.33, 10.04, 7.45], [8.25, 0.67, 8.73], [7.02, 6.45, 1.49], [2.29, 1.42, 11.2], [14.25, 7.11, 6.4], [5.96, 4.34, 13.0], [4.09, 2.19, 9.59], [6.6, 7.84, 9.16], [7.64, 2.76, 13.93], [2.12, 4.59, 8.06], [7.12, 0.29, 10.93], [4.88, 6.86, 4.22], [1.75, 12.87, 2.7], [10.65, 12.72, 13.78], [3.49, 10.23, 6.84], [3.66, 13.72, 11.95], [7.64, 6.12, 13.4], [9.38, 6.76, 2.16], [3.44, 10.38, 0.92], [0.97, 2.17, 3.52], [9.14, 9.21, 2.09], [4.57, 4.94, 7.56], [1.73, 11.99, 6.61], [4.96, 14.17, 9.87], [7.95, 12.32, 4.08], [0.7, 0.47, 5.31], [9.99, 9.32, 14.01], [6.74, 8.93, 1.45], [1.79, 8.68, 5.69], [5.98, 9.09, 3.8], [8.53, 6.54, 4.45], [2.69, 7.89, 3.54], [13.76, 13.31, 3.64], [5.14, 9.52, 10.38], [8.4, 8.62, 10.7], [13.69, 3.69, 5.68], [3.76, 10.09, 3.37], [7.9, 12.18, 11.01], [9.47, 9.73, 8.71], [2.78, 13.46, 4.9]], "Sb": [[12.52, 9.46, 12.12], [12.95, 0.4, 10.82], [1.45, 7.43, 0.31], [0.23, 5.93, 11.08], [5.32, 1.09, 6.13], [9.62, 0.96, 2.21], [5.03, 2.3, 2.38], [6.92, 13.51, 0.29], [13.27, 12.52, 0.09], [10.93, 12.68, 8.21], [12.32, 2.57, 13.66], [9.83, 6.31, 10.72], [10.79, 2.45, 7.44], [2.13, 3.34, 14.02], [5.05, 5.86, 10.09], [12.3, 4.99, 3.68], [10.51, 7.6, 7.35], [12.59, 10.05, 6.49]], "Se": [[10.17, 4.91, 5.16], [2.54, 5.43, 12.5], [11.53, 1.87, 3.83], [12.63, 4.27, 7.79], [13.29, 7.41, 4.21], [0.66, 8.33, 12.11], [6.63, 11.47, 12.98], [5.92, 12.52, 2.53], [10.25, 0.59, 12.98], [6.93, 2.43, 7.71], [2.24, 0.83, 1.92], [10.96, 11.93, 5.73], [9.79, 2.18, 9.82], [7.41, 3.37, 1.99], [14.18, 4.19, 0.67], [3.91, 8.15, 0.06], [3.68, 4.4, 1.58], [4.83, 3.24, 4.76], [12.07, 7.39, 9.89], [12.49, 0.48, 7.74], [1.1, 9.93, 1.2], [1.0, 0.18, 9.66], [3.07, 10.01, 9.17], [10.31, 12.73, 1.96], [1.7, 6.77, 9.09], [6.82, 4.07, 10.75], [8.37, 0.37, 4.45], [12.74, 3.05, 11.11], [10.92, 7.21, 13.37], [14.07, 11.74, 12.06], [9.38, 4.43, 13.7], [3.09, 1.54, 7.48], [4.75, 7.17, 6.62], [9.31, 8.67, 5.2], [4.86, 0.66, 13.7], [8.86, 5.79, 8.2], [7.11, 12.34, 6.36], [14.1, 0.67, 13.27], [13.11, 11.31, 8.72], [12.26, 9.85, 0.54]]}}, "density": {"method": "The volume that VASP's r²SCAN+rVV10 gave after the learned potential's quench.", "known_error": "It was about 4% under the measured density in 32 chalcogenide glasses and films.", "g_per_cm3": 4.93}, "thermal_conductivity": {"method": "Calculated by the harmonic theory of Allen and Feldman, in r²SCAN+rVV10 without spin, by our plane-wave PAW DFT code. That relaxed the cell's atoms again at its volume, to 0.003 eV/Å, and found its force constants by perturbation theory, at 300 eV and Γ. They were interpolated to 4×4×4 wavevectors, with the long-ranged forces of the Born charges. A mode's diffusivity sums its couplings to the others by the heat flux, and we gave that sum's delta function a Gaussian's standard deviation of 0.38 meV, which is four spacings of the lower half of the modes. The modes have Bose–Einstein statistics, and the structure is frozen at every temperature. Anharmonicity, the long free paths of sound waves, any electrons' heat and a film's interfaces are left out.", "known_error": "It usually reads low, and it failed its check on changes. For about 35 chalcogenide glasses and films at room temperature, it gave a median of about 0.75 of the measured value, and 0.6 to 1.15 for eight in ten. Most bulk selenides read about 0.7, as did Ge₂Sb₂Te₅, the best-measured film, while one laboratory's films and two Te-rich glasses mostly read high. It followed the changes among bulk Ge–Ga–Se glasses, but among like tellurides it did worse than assuming none. Other temperatures are unchecked, and many such glasses soften or crystallise below 600 K.", "cautions": ["Some of these results are doubtful; see the notes after them."], "at_300_k_w_per_m_k": 0.163, "along_x_y_and_z_at_300_k_w_per_m_k": [0.159, 0.157, 0.173], "by_temperature_w_per_m_k": {"100 K": 0.148, "150 K": 0.157, "200 K": 0.16, "250 K": 0.162, "300 K": 0.163, "400 K": 0.164, "500 K": 0.164, "600 K": 0.164}, "notes_on_the_results": {"cautions": ["In this cell, some interpolated modes away from Γ are imaginary, and are left out."]}}, "dielectric_response": {"method": "Perturbation theory in r²SCAN+rVV10 by our DFT code, on one shifted k-point, with the ions' part from the harmonic modes at Γ. One soft mode can dominate that part in a cell.", "known_error": "These weren't checked against measurements, and defect levels in a quenched cell's gap can inflate them. In 99 chalcogenide cells the electronic constant was a median 6% above that of a method in VASP, and the static one 9%. In this cell, the program warned that the k-points may be too few for this response.", "electronic_dielectric_constant": 11.7, "static_dielectric_constant": 21.5, "mean_born_charges_e": {"As": 0.47, "Sb": 3.08, "Se": -1.9}}, "run_times": ["r²SCAN+rVV10 relaxation, perturbation theory with a field and Allen–Feldman sums in our DFT code (102 atoms): 1,646 s on 16 vCPUs (AMD EPYC)."]}